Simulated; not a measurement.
{"formula": "Tl2H2S", "space_group": "C2/m", "property": "Bader charges", "method": {"name": "r²SCAN+rVV10, with Bader's analysis of the density", "program": "our DFT code", "known_error": "In our tests on over 100 crystals, our DFT code's and VASP's mean charges of an element differed by 0.01 e in the median, and by about 0.3 e at most, in perchlorates, where our DFT code's match a calculation with all the electrons."}, "notes": ["A Bader charge is not an oxidation state: in a salt it's usually smaller, and in an alloy it also counts how the atoms share the space.", "Our own script averages the atoms' charges, and gives any maximum of the density on a bond between two like atoms of a non-metal or metalloid to those atoms.", "The values leave out spin–orbit coupling.", "The remaining notes are on the crystal's structure and ground state.", "The gap in r²SCAN+rVV10 is typically 20 to 30% too narrow, by our tests.", "With spin–orbit coupling a gap in r²SCAN+rVV10 is usually too narrow, so it needn't be nearer the real one than the gap without."], "structure": {"cell": {"a": 6.895, "b": 3.986, "c": 9.838, "beta": 101.73}, "sites": [["Tl", "4i", 0.2803, 0, 0.8186], ["H", "4i", 0.4741, 0, 0.5298], ["S", "2a", 0, 0, 0]], "relaxed_in": "r²SCAN+rVV10", "starting_structure": "a calculated one from the Alexandria database"}, "values": {"mean_charges_e": {"Tl": 0.51, "H": -0.01, "S": -0.99}, "mean_basin_volumes_Å3": {"Tl": 37.0, "H": 10.5, "S": 26.4}}, "ground_state": {"method": "r²SCAN+rVV10", "program": "our DFT code", "energy_above_hull_meV_per_atom": 49, "magnetic_order": "none"}, "notes_on_the_results": {"notes": ["The basins leave out 8% of the cell, where the density is under 0.001 electrons per bohr³."]}, "run_times": {"this_property": ["Our DFT code, r²SCAN+rVV10 single point with Bader charges (5 atoms, 288 k-points): 17 s on 4 vCPUs (Intel Xeon)."]}}